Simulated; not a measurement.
{"formula": "Cs3(HPO4)(H2PO4)", "space_group": "Cm", "property": "spin–orbit splittings at the band edges", "method": {"name": "r²SCAN with spin–orbit coupling", "program": "dft", "known_error": "In our tests on 11 semiconductors with no atom heavier than tellurium, r²SCAN's split-off energies were typically 5% under the measured ones (in Carrier and Wei, arXiv:cond-mat/0403409), while its gaps are usually too narrow, and its spin splittings have had only one test against measurement (Sakano et al., arXiv:1205.3005)."}, "notes": ["The bands, and so the gap, were made self-consistent with spin–orbit coupling, with no atom moved.", "The remaining notes are on the crystal's structure and ground state.", "The gap in r²SCAN is typically 20 to 30% too narrow, by our tests."], "values": {"r²SCAN_gap_without_the_coupling_eV": 5.52, "r²SCAN_gap_with_the_coupling_eV": 5.53, "valence_top_at": "Γ", "conduction_bottom_at": "Γ", "valence_spin_splitting_meV": 0, "valence_spin_splitting_coefficient_α_eV_Å": "under 0.05", "conduction_spin_splitting_meV": 0, "conduction_spin_splitting_coefficient_α_eV_Å": "under 0.05"}, "structure": {"cell": {"a": 11.197, "b": 6.379, "c": 7.787, "beta": 109.35}, "sites": [["Cs", "2a", 0, 0, 0], ["Cs", "2a", 0.2285, 0, 0.6188], ["Cs", "2a", 0.4668, 0, 0.2817], ["H", "2a", 0.7575, 0, 0.6194], ["H", "4b", 0.2274, 0.2994, 0.1009], ["P", "2a", 0.6339, 0, 0.8651], ["P", "2a", 0.8217, 0, 0.3794], ["O", "2a", 0.5089, 0, 0.8971], ["O", "2a", 0.6328, 0, 0.6709], ["O", "2a", 0.8397, 0, 0.5929], ["O", "2a", 0.9525, 0, 0.3636], ["O", "4b", 0.2162, 0.3015, 0.9623], ["O", "4b", 0.2447, 0.3018, 0.2976]], "relaxed_in": "r²SCAN", "starting_structure": "a guess, made by putting other elements into another crystal's structure, and relaxing or resizing it with learned potentials"}, "ground_state": {"method": "r²SCAN", "program": "dft", "energy_above_hull_meV_per_atom": 0, "magnetic_order": "none"}, "notes_on_the_results": {"notes": ["Without the coupling, neither edge is a threefold level that lies clear of the other bands, so no split-off energy is given.", "Spins at the valence edge: the band's two branches lie within 1 meV of each other. Near Γ they have no splitting that is linear in k, or one with a coefficient under 0.05 eV Å. The fit gives about 0.005, which is too small to be resolved here.", "Spins at the conduction edge: the band's two branches lie within 1 meV of each other. Near Γ they have no splitting that is linear in k, or one with a coefficient under 0.05 eV Å. The fit gives about 0.005, which is too small to be resolved here."]}, "run_times": {"this_property": ["r²SCAN+SOC single point with band energies (16 atoms, 36 k-points, with a search for the band edges over many further k-points): 53 s on 16 vCPUs (Intel Xeon)."]}}